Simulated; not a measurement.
{"formula": "AgGa(SeO4)2", "space_group": "P-3", "property": "effective masses", "method": {"name": "r²SCAN without spin–orbit coupling or phonons, as the bare bands' conductivity masses, averaged over each edge's carriers at 300 K", "program": "The DFT code and BoltzTraP2 26.3.1", "known_error": "We have no test on bands as narrow as its holes', whose masses depend strongly on the functional, and whose real carriers often hop as small polarons, while in our tests the electrons' masses of 12 semiconductors were 8% off HSE06's."}, "notes": ["A carrier's mass is the harmonic mean over directions.", "The distance to the next band is the least at one k-point, among the states within 0.1 eV of the edge.", "Coordinates of k are in the reciprocal axes of the conventional cell.", "The remaining notes are on the crystal's structure and ground state.", "r²SCAN puts Cu's and Ag's filled d levels too high, so such a compound's gap is typically 0.8 to 1.5 eV too narrow, and can close."], "caution": "Some of these results are doubtful; see the notes after them.", "structure": {"cell": {"a": 4.906, "c": 7.365}, "sites": [["Ag", "1a", 0, 0, 0], ["Ga", "1b", 0, 0, 0.5], ["Se", "2d", "1/3", "2/3", 0.2649], ["O", "2d", "1/3", "2/3", 0.0456], ["O", "6g", 0.0314, 0.3322, 0.3386]], "relaxed_in": "r²SCAN", "starting_structure": "a calculated one from the Alexandria database"}, "values": {"electron_mass_mₑ": 0.44, "electron_masses_by_direction_mₑ": {"in the ab plane": 0.44, "along c": 0.45}, "electron_density_of_states_mass_mₑ": 0.43, "effective_density_of_conduction_states_at_300_K_per_cm3": 7.2e+18, "conduction_bottom_at": "Γ", "distance_to_the_next_conduction_band_eV": 1.86, "hole_mass_mₑ": 7.0, "hole_masses_by_direction_mₑ": {"in the ab plane": 5.3, "along c": 21}, "hole_density_of_states_mass_mₑ": 25, "effective_density_of_valence_states_at_300_K_per_cm3": 3.2e+21, "valence_top_at": "near k = (0.01, 0.27, 0.28)", "distance_to_the_next_valence_band_eV": 0.0}, "ground_state": {"method": "r²SCAN", "program": "dft", "energy_above_hull_meV_per_atom": 20, "magnetic_order": "none"}, "notes_on_the_results": {"notes": ["The valence band comes within 0.02 eV of its top at Γ too.", "HSE06 puts the valence top near k = (0, 0.4, 0.33), so the holes' masses may differ from these.", "The remaining notes are on the crystal's structure and ground state.", "The crystal lies 20 meV per atom above another structure of this formula, one built by analogy with a form of AgGaS₂O₈, in space group C2/m."]}, "run_times": {"this_property": ["r²SCAN single point with band energies, 2 runs (12 atoms, 75 k-points): 9 s (bands at 1 k-point) and 17 s (bands at 68 k-points) on 4 vCPUs (Intel Xeon).", "r²SCAN single point with band energies, 4 runs (12 atoms, 75 k-points): from 8 s to 10 s (both of those: bands at 320 k-points) on 16 vCPUs (AMD EPYC), summing to 37 s.", "BoltzTraP2, band interpolation and Boltzmann transport (12 atoms, 5 bands, 598 irreducible k-points): 9 s on 4 vCPUs (AMD EPYC).", "Together these used 12 vCPU-minutes."]}}